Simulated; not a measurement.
{"formula": "CsGeCl3", "space_group": "R3m", "property": "the gap and the moments in a hybrid functional", "method": {"name": "a hybrid functional, starting from the crystal as relaxed in r²SCAN+rVV10", "program": "dft", "settings": {"hybrid": "PBE0"}, "run_in": "PBE0", "as_run": ["The DFT code calculated the crystal as relaxed in r²SCAN+rVV10, with no atom moved, in PBE0, which has 25% exact exchange at every range, with the rest of exchange and correlation from PBE."], "in_general": "Bands and any moments are made self-consistent in the hybrid from the ground state's magnetic order, with atoms held and without spin–orbit coupling. The less a crystal screens, the more exact exchange it needs. In our tests against 125 nonmagnetic solids' measured gaps, HSE06 was mostly nearer where PBE0 gave under 5 eV, which averaged 0.5 too wide. PBE0 was nearer above. Beyond 6.5 eV both fell short. The DFT code gives the levels and the moments, and our own scripts find the band edges among them."}, "notes": ["The DFT code calculated the crystal as relaxed in r²SCAN+rVV10, with no atom moved, in PBE0, which has 25% exact exchange at every range, with the rest of exchange and correlation from PBE."], "structure": {"cell": {"a": 7.573, "c": 9.294}, "sites": [["Cs", "3a", 0, 0, 0], ["Ge", "3a", 0, 0, 0.4859], ["Cl", "9b", 0.1534, 0.8466, 0.3485]], "relaxed_in": "r²SCAN+rVV10", "starting_structure": "a calculated one from the Materials Project"}, "values": {"band_gap_by_PBE0_in_eV": 3.09}, "notes_on_the_results": {"notes": ["Band gap (PBE0): 3.09 eV, direct, at the zone-boundary point k = (0, 0, 1.5). r²SCAN+rVV10's own gap is 1.99 eV, and direct. Here k is in the reciprocal axes of the conventional cell."]}, "run_times": {"this_calculation": ["PBE0 single point with band energies (5 atoms, 54 k-points, bands at 1 k-point): 10 s on 16 vCPUs (AMD EPYC)."]}}